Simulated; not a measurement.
{"formula": "FeZn2Ga", "space_group": "I4/mmm", "property": "orbital make-up of the electronic states", "method": {"name": "r²SCAN, with Löwdin's projections of the states", "program": "our DFT code", "known_error": "In our tests on 61 crystals, our DFT code and VASP agreed within 0.05 eV on a centre and 1 point on a share nine times in ten, but another choice of orbitals often changes a share by 10 to 60% of itself, and typically moves a centre by 0.1 eV, or by 0.3 for an early metal's d and 0.7 for a metal's p."}, "notes": ["Our DFT code projects the states on free atoms' orbitals, made orthogonal by Löwdin's method, and our own script averages over energy, so counts and shares are approximate.", "A shell's centre is the mean energy of the middle 80% of its filled states, over all its element's atoms, and its marks are the means around their 10% and 90% points. Its count includes its share of the bonds, so a formally empty shell has one too.", "In our tests against measurement (in arXiv:1505.05245 and arXiv:2007.11150), r²SCAN put the d states of Zn and Cd 1.6 to 3.2 eV too high.", "Energies are from the Fermi level, and states are counted down to −12 eV, or −17 for Zn 3d, Ga 4s and Ga 4p. A shell may have gaps between its marks, so its centre is a mean and needn't be a level. Weight in a distant band can pull a mark far out, and the centre too.", "Densities of states are of both spins, and are converged to about 5%, except beside narrow peaks and in dips. Those at the Fermi level are averaged over about 0.1 eV, so beside a steep edge they take in its tail.", "The rest of the states lies in shells that aren't named, such as most elements' outer s, or in no orbital, as between the atoms. Most metals' empty p shells aren't projected on, so their neighbours' counts and shares take in part of that weight.", "The remaining notes are on the crystal's structure and ground state.", "r²SCAN puts the magnetic metals Cr, Fe and Co too low in energy beside many of their compounds, so one that has been made can seem unstable, most of all where that element is among its competing phases.", "r²SCAN can give a metal moments that are too large, or that the real one lacks, and can choose the wrong order."], "caution": "The crystal's structure or ground state is in some doubt; see the notes after the results.", "structure": {"cell": {"a": 3.612, "c": 8.13}, "sites": [["Fe", "2a", 0, 0, 0], ["Zn", "4d", 0, 0.5, 0.25], ["Ga", "2b", 0, 0, 0.5]], "relaxed_in": "r²SCAN", "starting_structure": "a calculated one from the Alexandria database"}, "values": {"filled_shells": {"Fe 3d": {"electrons_per_atom": 7.0, "centre_eV": -2.18, "lower_mark_eV": -4.0, "upper_mark_eV": -0.5}, "Zn 3d": {"electrons_per_atom": 9.9, "centre_eV": -7.69, "lower_mark_eV": -8.3, "upper_mark_eV": -7.1}, "Ga 4s": {"electrons_per_atom": 1.4, "centre_eV": -7.23, "lower_mark_eV": -10.2, "upper_mark_eV": -2.2}, "Ga 4p": {"electrons_per_atom": 3.0, "centre_eV": -4.24, "lower_mark_eV": -8.4, "upper_mark_eV": -1.2}}, "states_at_the_fermi_level_per_eV_per_atom": 0.34, "mean_states_per_eV_per_atom_in_ranges_from_the_fermi_level": {"−1.5 to 0 eV": 0.57, "−0.3 to 0 eV": 0.57, "0 to 0.3 eV": 0.25, "0 to 1.5 eV": 0.34}, "shares_at_the_fermi_level_percent": {"Fe 3d": 59, "Ga 4p": 11, "Ga 4s": 5, "Zn 3d": 1, "the rest": 24}, "states_at_the_fermi_level_per_eV_per_atom_of_its_element": {"Fe 3d": 0.8, "Zn 3d": 0.009, "Ga 4s": 0.063, "Ga 4p": 0.15}}, "ground_state": {"method": "r²SCAN", "program": "our DFT code", "energy_above_hull_meV_per_atom": 64, "magnetic_order": "antiferromagnetic"}, "notes_on_the_results": {"notes": ["Within 1.5 eV of the Fermi level the density of states, per eV and atom and averaged over about 0.1 eV, is highest (0.91) at the upper end of that range. Within 1.5 eV of the Fermi level it is lowest (0.14) at +0.55 eV.", "The remaining notes are on the crystal's structure and ground state.", "The crystal's relaxation moved far from the starting structure.", "The crystal's relaxation began in space group Immm with 4 atoms in the primitive cell, and ended within 0.03 Å of the higher symmetry of space group I4/mmm."]}, "run_times": {"this_property": ["Our DFT code, r²SCAN single point with density of states (8 atoms, 500 k-points, 2,592-point k-mesh for the density of states, spin-polarised): 23 s on 16 vCPUs (AMD EPYC)."]}}